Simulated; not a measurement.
{"formula": "MgFe2SnO6", "space_group": "R3", "property": "band gap and magnetic moments under pressure", "method": {"name": "r²SCAN+U (U = 2.5 eV on Fe), from cells of slightly less and more volume with the shape and atoms relaxed, at 0 K", "program": "dft", "known_error": "In our tests of r²SCAN on nine mostly stiff crystals without moments, the gap's dE/d ln V was on average 1.0 eV from the measured one and its dE/dP 7 meV per GPa, though a soft crystal's error per GPa can be many times that, and those tests say nothing of a magnet's slopes."}, "notes": ["The slopes leave out spin–orbit coupling, which can change them.", "The remaining notes are on the crystal's structure and ground state.", "In our tests on oxides, the gap in r²SCAN with a U missed measured ones by 0.5 eV on average, and was about as often too wide as too narrow.", "r²SCAN+U can choose the wrong magnetic order, or give one to a crystal that really has none."], "caution": "Some of these results are doubtful; see the notes after them.", "values": {"gap_slope_with_pressure_meV_per_GPa": 3.6, "gap_slope_with_log_volume_eV": -0.67, "least_direct_gap_slope_with_log_volume_eV": -0.28, "log_moment_slope_with_log_volume": 0.1, "hydrostatic_bulk_modulus_GPa": 187}, "structure": {"cell": {"a": 5.162, "c": 13.922}, "sites": [["Mg", "3a", 0, 0, 0], ["Fe", "3a", 0, 0, 0.2113], ["Fe", "3a", 0, 0, 0.7095], ["Sn", "3a", 0, 0, 0.5016], ["O", "9b", 0.034, 0.3579, 0.7722], ["O", "9b", 0.0405, 0.6811, 0.2716]], "relaxed_in": "r²SCAN+U (U = 2.5 eV on Fe)", "starting_structure": "a calculated one from the Alexandria database"}, "ground_state": {"method": "r²SCAN+U", "program": "dft", "energy_above_hull_meV_per_atom": 36, "band_gap_eV": 2.73, "band_gap_with_spin_orbit_eV": 2.73, "magnetic_order": "ferrimagnetic"}, "notes_on_the_results": {"notes": ["With 2% less and more volume (steps of 0.02 in ln V), and the shape and atoms relaxed, in the same magnetic order, the pressure changes by +3.90 and −3.58 GPa, which is a bulk modulus of 187 GPa. Each 1% of volume changes a by 0.29% and c by 0.41%.", "The r²SCAN+U gap changes by +12 meV when squeezed and by −15 meV when stretched, so dE/d ln V is −0.67 eV and dE/dP is 3.6 meV per GPa.", "The least direct gap changes by +4 meV when squeezed and by −8 meV when stretched, so its dE/d ln V is −0.28 eV and its dE/dP is 1.5 meV per GPa. The two sides differ, so that slope is rough.", "The integral of the spin density's size, which is 0.91 μB per atom, changes by −0.20% when squeezed and by +0.20% when stretched, so d ln m/d ln V is 0.10.", "A slope of under 1 eV in the volume is within the method's error, so even its sign is unsure.", "The remaining notes are on the crystal's structure and ground state.", "Its opposed Fe moments are equal, as in an antiferromagnet, and it counts as ferrimagnetic only because no symmetry relates their sites."]}, "run_times": {"this_property": ["r²SCAN+U relaxation in a fixed cell, 5 runs (10 atoms, 7×7×7 k-mesh, spin-polarised): from 16 s (2 steps) to 36 s (5 steps) on 16 vCPUs (AMD EPYC), summing to 1.9 min.", "r²SCAN+U single point with band energies, 3 runs (10 atoms, 7×7×7 k-mesh, spin-polarised): from 10 s (bands at 45 k-points) to 17 s (bands at 55 k-points) on 16 vCPUs (AMD EPYC), summing to 39 s.", "Together these used 41 vCPU-minutes."]}}